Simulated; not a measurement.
{"property": "core-level binding energies and their shifts (XPS)", "surface": "α-cristobalite SiO₂(101) with 4.9 Si–CH₃ per nm²", "species": "O3 (ozone), after a reaction on the surface. It has become CH3O3 (with CH3 from the slab, bonded to the surface's Si). Within the slab 1 Si–C bond opened.", "structure_from": "r²SCAN+rVV10 in our DFT code relaxed it, after a search with a learned potential. That search was for the whole adsorbate and met this product on the way, so other products may lie lower, and the barrier to it wasn't calculated. In that functional it lies at -2.92 eV from the clean slab and the free adsorbate.", "series": ["Core levels of the products of the adsorption of oxidants on α-cristobalite SiO₂(101) with 4.9 Si–CH₃ per nm², changing the oxidant", "Core levels of the products of the adsorption of O3 on α-cristobalite SiO₂(101), changing how the surface is ended"], "slab": "The slab was cut from the bulk crystal, with two sheets of tetrahedra. Its lowest layers are held at the bulk's places, and their cut bonds are capped with H. Its top was annealed with the learned potential PET-MAD-S 1.6, and r²SCAN+rVV10 then chose among several forms. Here its cell has 59 O, 32 Si, 32 H and 8 C in all, on 1.63 nm², which makes 0.61 of the added species per nm².", "definition": "A binding energy is the energy that takes one electron out of that atom's core shell, with the other electrons relaxed and the nuclei held, as in the main line of an X-ray photoelectron spectrum (XPS). It counts from the clean face's vacuum level, with the substrate's own lines held where they are on the clean face, as spectra are aligned in practice. A measured spectrum counts from the sample's Fermi level, and so lies several eV lower, so it's the distances between the lines here, the substrate's included, that compare with one. A shift is this line less the other, so that a positive one is a higher binding energy. Its initial-state part is the change in the depth of the shell's Kohn–Sham level without a hole, and its final-state part is the rest, which is negative where the hole is better screened. Satellites, multiplets and vibrations are left out.", "method": "Plane-wave PAW DFT in VASP 6.6.1, in r²SCAN, HSE06 and PBEsol, all on that one structure, with a cutoff of 450 eV, real-space projectors, Gaussian smearing of 0.05 eV, the Γ point, and the Coulomb kernel cut off across the vacuum. The PAW files are O, Si_GW, H and C. Each energy is the difference of two self-consistent total energies, with and without the hole (ΔSCF). The hole is spherical and has no spin, and the rest of the core is frozen. The runs have no spin. The electron leaves the slab. Our own classical correction turns the thin slab, with a hole in every cell, into a thick solid with one hole. It treats the hole as a charge in a layered dielectric (after Komsa and Pasquarello, Phys. Rev. Lett. 110, 095505, 2013), whose permittivity is the slab's own answer to a field in r²SCAN. With a hole the bands' fillings are held, with few or no empty bands, so VASP's warnings of too few bands and of their order are expected. The energy is minimised until a step gains under 3 meV, or for at most 16 steps (twice, if those still gain over 30), in PBEsol from the ground state's orbitals, and then in each other functional from the last one's. That aims at the state which grows out of the ground state, though where the hole pulls an empty level down, electrons can drift into it. Charges are Bader's, from critic2, and count the hole's own. They're only a rough guide to a shift, since a hole makes its atom's basin swell, and the border between two atoms of one element moves easily. So a species' gain of Bader electrons overstates what the hole draws from the slab, most of all where its atom is bonded to the surface. A bond here is a distance within about 0.4 Å of the sum of two covalent radii.", "scale": "The calculation gives only differences, so each functional is made to match one measured line of each element, which no shift depends on: O 1s at 539.9 eV in H2O gas (as given by Ozaki et al., 2016); Si 2p3/2 at 107.1 eV in SiH4 gas (our estimate from the 107.3 eV that Ozaki et al., 2016 give for Si 2p, which we take for the doublet's centre); C 1s at 290.84 eV in CH4 gas (as given by Wang and Chong, 2025).", "known_errors": "Our lab check was on OH, water and small molecules on oxides, half of them on TiO₂. r²SCAN missed 14 measured shifts between two lines of one element in one sample by 0.30 eV on average, or 11% of their mean size (HSE06 by 0.31 eV and PBEsol by 0.29 eV), and by 1.1 at most, and had the right sign in 14 of the 14 of 0.2 eV or more. It missed 4 distances between lines of unlike elements by 0.34 eV on average, or 0.16% (HSE06 by 0.26 eV and PBEsol by 0.53 eV), and by 0.5 at most. That met our own marks. It had no case like this one, with such a species on this sort of substrate, so these values' errors may be larger. On the molecules by which we chose the PAW files, r²SCAN's shifts differed on average from those of all-electron PySCF, whose whole core relaxes, by 0.03 eV for O (2%; 8 molecules; 0.05 eV in the final-state part alone), 0.18 eV for Si (7%; 6 molecules; 0.11 eV in the final-state part alone) and 0.05 eV for C (1%; 10 molecules; 0.03 eV in the final-state part alone). In tests on a few insulators and semiconductors, a line moved by 0.03 eV on average and 0.16 at most with the holes twice as far apart, at the same coverage (21 holes, in PBEsol); by 0.03 eV on average and 0.10 at most with a thicker slab (9 holes, in PBEsol); by 0.01 eV on average and 0.08 at most with a finer k-mesh (15 holes, in PBEsol); by 0.03 eV on average and 0.13 at most with a cutoff of 600 eV and exact projectors (9 holes, in r²SCAN). Between our thin slabs of one compound, the distance of the substrate's own lines from each other varies by up to about 0.4 eV (0.7 in SrTiO₃). No shift of a surface species from a free molecule was checked against measurements, and such a one also has the error of the face's vacuum level. The lines are for this coverage, and include the field of the species in the other cells. In three PBEsol tests outside metals, a quarter of the coverage moved a line by 0.14 to 0.37 eV, or 14 to 27% of the species' change to the vacuum level. A line also depends on its structure: bonds 0.02 Å shorter moved one molecule's Hf 4f by 0.22 eV.", "substrate": {"about": "Its own lines are of a hole on one atom near the clean slab's middle, which is only 4 Å under its outermost atoms, moved by their initial-state shifts to the mean of that element's atoms there.", "binding_energy_eV": {"Si 2p3/2": {"r²SCAN": 107.46, "HSE06": 107.46, "PBEsol": 107.22}, "O 1s": {"r²SCAN": 536.82, "HSE06": 536.75, "PBEsol": 536.8}}, "electronic_permittivity_in_the_slab's_middle_in_r²SCAN": 2.2, "change_of_the_vacuum_level_from_the_clean_face's_in_r²SCAN_eV": -0.09}, "lines": [{"line": "O 1s", "atom": "O1", "which_is": "O in O3, bonded to O, and to Si of the surface", "atoms_like_it_with_itself": 1, "bond_lengths_ang": {"O": [1.46], "surface Si": [1.67]}, "height_over_the_clean_face's_outermost_heavy_atom_ang": -0.6, "doubt": "Its energy was slow to settle, probably as electrons drifted into a level that the hole pulls down. So every functional's value may include some or all of that transfer, and a measured line may be split, or lie higher. ", "binding_energy_eV": {"r²SCAN": 537.88, "HSE06": 538.01, "PBEsol": 537.83}, "shifts": [{"from": "the substrate's own line", "eV": {"r²SCAN": 1.06, "HSE06": 1.26, "PBEsol": 1.03}, "initial-state_part_in_r²SCAN_eV": 1.62, "final-state_part_in_r²SCAN_eV": -0.56}, {"from": "free O3's O bonded to O", "eV": {"r²SCAN": -3.87, "HSE06": -3.74, "PBEsol": -3.94}, "initial-state_part_in_r²SCAN_eV": -1.99, "final-state_part_in_r²SCAN_eV": -1.88}], "in_r²SCAN": {"bader_charge_without_and_with_the_hole_e": [-0.82, -0.48], "species'_gain_of_bader_electrons_with_the_hole": 0.32, "correction_for_the_hole's_images_already_included_eV": 2.03}}, {"line": "O 1s", "atom": "O2", "which_is": "O in O3, bonded to O, and to C of the surface", "atoms_like_it_with_itself": 1, "bond_lengths_ang": {"O": [1.42], "surface C": [1.42]}, "height_over_the_clean_face's_outermost_heavy_atom_ang": 0.1, "doubt": "Its energy was slow to settle, probably as electrons drifted into a level that the hole pulls down. So every functional's value may include some or all of that transfer, and a measured line may be split, or lie higher. ", "binding_energy_eV": {"r²SCAN": 539.02, "HSE06": 539.1, "PBEsol": 539.03}, "shifts": [{"from": "the substrate's own line", "eV": {"r²SCAN": 2.2, "HSE06": 2.36, "PBEsol": 2.23}, "initial-state_part_in_r²SCAN_eV": 2.44, "final-state_part_in_r²SCAN_eV": -0.24}, {"from": "free O3's O bonded to O", "eV": {"r²SCAN": -2.73, "HSE06": -2.65, "PBEsol": -2.74}, "initial-state_part_in_r²SCAN_eV": -1.17, "final-state_part_in_r²SCAN_eV": -1.56}], "in_r²SCAN": {"bader_charge_without_and_with_the_hole_e": [-0.55, -0.3], "species'_gain_of_bader_electrons_with_the_hole": 0.36, "correction_for_the_hole's_images_already_included_eV": 2.08}}, {"line": "O 1s", "atom": "O3", "which_is": "O in O3, bonded to 2 O", "atoms_like_it_with_itself": 1, "bond_lengths_ang": {"O": [1.42, 1.46]}, "height_over_the_clean_face's_outermost_heavy_atom_ang": -0.2, "doubt": "Its energy was slow to settle, probably as electrons drifted into a level that the hole pulls down. So every functional's value may include some or all of that transfer, and a measured line may be split, or lie higher. ", "binding_energy_eV": {"r²SCAN": 540.01, "HSE06": 540.16, "PBEsol": 539.99}, "shifts": [{"from": "the substrate's own line", "eV": {"r²SCAN": 3.19, "HSE06": 3.41, "PBEsol": 3.19}, "initial-state_part_in_r²SCAN_eV": 3.64, "final-state_part_in_r²SCAN_eV": -0.45}, {"from": "free O3's O bonded to 2 O", "eV": {"r²SCAN": -7.29, "HSE06": -7.36, "PBEsol": -7.26}, "initial-state_part_in_r²SCAN_eV": -4.98, "final-state_part_in_r²SCAN_eV": -2.31}], "in_r²SCAN": {"bader_charge_without_and_with_the_hole_e": [-0.07, 0.01], "species'_gain_of_bader_electrons_with_the_hole": 0.39, "correction_for_the_hole's_images_already_included_eV": 2.05}}, {"line": "Si 2p3/2", "atom": "Si4", "which_is": "surface Si bonded to 3 O, and to O of the species", "atoms_like_it_with_itself": 1, "bond_lengths_ang": {"O": [1.6, 1.61, 1.61], "species O": [1.67]}, "height_over_the_clean_face's_outermost_heavy_atom_ang": -2.3, "binding_energy_eV": {"r²SCAN": 107.68, "HSE06": 107.73, "PBEsol": 107.43}, "shifts": [{"from": "the substrate's own line", "eV": {"r²SCAN": 0.22, "HSE06": 0.27, "PBEsol": 0.21}, "initial-state_part_in_r²SCAN_eV": 0.21, "final-state_part_in_r²SCAN_eV": 0.01}], "in_r²SCAN": {"bader_charge_without_and_with_the_hole_e": [3.22, 3.47], "correction_for_the_hole's_images_already_included_eV": 1.93}}, {"line": "C 1s", "atom": "C5", "which_is": "surface C bonded to 3 H, and to O of the species", "atoms_like_it_with_itself": 1, "bond_lengths_ang": {"H": [1.09, 1.09, 1.09], "species O": [1.42]}, "height_over_the_clean_face's_outermost_heavy_atom_ang": 1.4, "binding_energy_eV": {"r²SCAN": 291.71, "HSE06": 291.75, "PBEsol": 291.61}, "in_r²SCAN": {"bader_charge_without_and_with_the_hole_e": [0.44, -0.6], "correction_for_the_hole's_images_already_included_eV": 2.2}}], "agreement_of_the_functionals": {"shifts_whose_sign_they_agree_on": 7, "shifts_whose_sign_they_disagree_on": 0, "their_mean_span": "0.15 eV, or 5% of the shifts' mean size"}, "clean_face's_top_atoms'_binding_energies_in_r²SCAN_eV": ["C bonded to 3 H and Si, 0.0 Å deep: 289.29", "Si bonded to 3 O and C, 1.7 Å deep: 107.06", "O bonded to 2 Si, 1.7 Å deep: 536.93", "Si bonded to 4 O, 2.8 Å deep: 107.51", "C bonded to 3 H and Si, 0.5 Å deep: 289.20", "Si bonded to 3 O and C, 2.2 Å deep: 107.03", "O bonded to 2 Si, 2.4 Å deep: 536.92", "O bonded to 2 Si, 2.8 Å deep: 536.84"], "structure": {"about": "In Å, with z along the outward normal. The atoms with lines are numbered, and the rest of the species and the slab's nearest atoms follow.", "cell_ang": [[12.857, 0.0, 0.0], [-2.052, 12.692, 0.0], [0.0, 0.0, 21.0]], "atoms": ["O1 0.00 0.00 0.00", "O2 -2.06 0.75 0.78", "O3 -0.76 1.18 0.41", "Si4 -0.21 -0.21 -1.64", "C5 -1.97 0.13 2.06", "H -1.34 -0.76 2.01", "H -3.00 -0.15 2.28", "H -1.60 0.84 2.80", "O 0.33 1.03 -2.50", "O -1.74 -0.52 -2.02", "O 0.72 -1.50 -1.87", "H -1.12 3.55 0.77", "H 2.46 0.41 0.70", "H 0.62 3.66 0.95", "H -4.27 2.67 0.79", "O -3.06 1.73 -1.80", "Si 0.53 -3.08 -2.19", "Si -3.21 0.16 -2.14", "C -0.27 4.21 0.65", "Si 1.11 2.44 -2.59", "O -4.22 -0.57 -1.10", "H 2.58 -2.01 0.24", "H -3.20 4.05 0.51", "C -4.10 3.54 0.16", "O -0.46 -3.74 -1.10", "C 3.39 0.97 0.62"]}, "run_times": ["the ground state of a slab in VASP, in PBEsol and then r²SCAN and then HSE06, with its answer to a field (131 atoms): 774 s on 16 vCPUs (AMD EPYC).", "a core hole of a slab in VASP, in PBEsol and then r²SCAN and then HSE06, 5 runs (131 atoms): 646 to 876 s each on 16 vCPUs (AMD EPYC, Intel Xeon)."]}